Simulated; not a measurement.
{"formula": "ScAlO3", "space_group": "Pnma", "property": "barrier to an ion's migration", "of": {"ion": "O", "charge": -2, "mechanism": "vacancy", "path": "the easiest that leads in all three directions"}, "method": {"name": "r²SCAN in a supercell, on paths from nudged elastic bands in the learned potential PET-MAD", "program": "The DFT code, with UPET 0.3.1 and ASE 3.30 for the paths", "known_error": "For doubly charged ions in crystals without moments we have compared only four barriers with measurements, which plain r²SCAN missed by 0.1 to 0.3 eV, three of them too low."}, "notes": ["The barrier is the least energy, above the lowest form of one isolated vacancy, at which the hops that were found join into one network in three directions. The energy to make the vacancy, its binding to other defects, and zero-point motion are left out.", "The supercell has 80 atoms and repeats every 9.9 Å, with the crystal's lattice held. The vacancy is made by removing O²⁻, against a uniform background charge, so no polaron goes with it.", "The potential's own figures come from structures that the learned potential PET-MAD relaxed and DFT didn't. The potential was trained on r²SCAN, and has no notion of charge.", "The limiting hop is that of DFT's path, and needn't be the one that sets the potential's own barrier.", "An element's sites are numbered in the order in which the structure lists them.", "The search follows a limited number of forms and hops, and can miss a lower path.", "Fixed settings of the search for hops, unless a run says otherwise: BFGS relaxes the defect's forms to 0.015 eV/Å or for 150 steps, whichever comes first. Each hop is first relaxed halfway along, in up to 5 of the roomiest ways past the atoms in between. Only hops that may bear on a barrier, and a few more, get a band, by one of those ways. Another way gets one only if its middle lies below that band's top, so a lower way can be missed. A band starts with 5 to 9 images between its ends, and has springs of 1 eV/Å² and the improved tangent. FIRE moves it to 0.3 eV/Å or for 25 steps, and then, with its top image climbing and looser limits for the others, to 0.04 eV/Å or for 80 steps. A band that passes a resting place is split there. A top image that hasn't settled is then moved on its own, by BFGS. A hop is given up if its ends relax to other places, if over 0.12 eV/Å is left on its top image, or if an atom jumps over 2.2 Å between images. In a larger cell BFGS relaxes each form and saddle to 0.01 eV/Å or for 110 steps, with a saddle kept from moving along its band. Any band still running 120 minutes into the search is stopped, and so is any relaxation at 180 minutes.", "Fixed settings of DFT's correction of a hop: it takes up to 10 quasi-Newton steps, which start from the potential's force constants and move no atom over 0.2 Å. They end once the next is predicted to change the energy by under 0.02 eV, or 0.06 after the last that is allowed, and that change is added. A saddle whose first forces reach 0.15 eV/Å (rms) is also tested by a step off it, if any step is left.", "The remaining notes are on the crystal's structure and ground state.", "The gap in r²SCAN is typically 20 to 30% too narrow, by our tests."], "caution": "Some of these results are doubtful; see the notes after them.", "structure": {"cell": {"a": 5.223, "b": 7.211, "c": 4.929}, "sites": [["Sc", "4c", 0.0695, 0.25, 0.4784], ["Al", "4a", 0, 0, 0], ["O", "4c", 0.4555, 0.25, 0.6208], ["O", "8d", 0.1947, 0.5617, 0.6915]], "relaxed_in": "r²SCAN", "starting_structure": "a measured one from the Crystallography Open Database"}, "values": {"barrier_in_all_three_directions_eV": 0.91, "hops_calculated_in_DFT": [{"between": "O2 and O1", "length_Å": 2.63, "saddle_above_the_lowest_form_eV": 0.75}, {"between": "O2 and O2", "length_Å": 2.67, "direction": "in the ac plane", "saddle_above_the_lowest_form_eV": 0.88}, {"between": "O2 and O2", "length_Å": 2.68, "saddle_above_the_lowest_form_eV": 0.91}], "energy_above_the_lowest_form_eV": {"O2": 0.0, "O1": 0.06}, "neighbours_of_the_moving_ion": {"at_the_limiting_saddle": "1 Al at 1.77 Å and 2 Sc at 2.07 to 2.23 Å", "nearest_other_atom_there": "Al at 2.39 Å", "nearest_Al_there_had_they_not_moved": "1.59 Å", "nearest_Al_when_it_is_on_its_lattice_site": "2 at 1.89 Å"}, "by_the_learned_potential_alone": {"barrier_in_all_three_directions_without_size_correction_eV": 1.12, "energies_along_the_limiting_hop_without_size_correction_eV": [0.0, 0.42, 0.92, 1.09, 0.77, 0.3, 0.03], "limiting_hop_bows_by_Å": 0.3}}, "ground_state": {"method": "r²SCAN", "program": "dft", "energy_above_hull_meV_per_atom": 15, "magnetic_order": "none"}, "notes_on_the_results": {"notes": ["As the potential relaxes it in this supercell, without DFT, the vacancy is lowest at O2. It is 0.07 eV higher at O1.", "The barrier isn't corrected for the strain between the defect and its periodic copies, which is often worth 0.1 eV. The potential's correction, from a cell of 320 atoms (14.4 Å), wasn't applied, since its energies shift there against each other by up to 0.18 eV, which is more than strain would explain, so the cell's size may matter more than usual. By a sum over point charges, the charge's interaction with its copies makes the barrier too high by about 0.6 eV divided by the static permittivity, which wasn't calculated.", "On the potential's vacancy and saddle, r²SCAN found forces of 0.10 eV/Å (rms). Relaxing them in r²SCAN moved atoms by up to 0.06 Å. That took 1 step for the vacancy and 1 step for the saddle.", "Of 14 candidate hops, the potential has a finished band for 9. With no correction for the cell's size, it has the limiting hop's top at 1.09 eV. The lowest hops that this calculation left to the potential are one from O2 to O1, of 2.65 Å, with its top at 1.19 eV; one from O2 to O2, of 2.72 Å along b, at 1.34 eV; one from O2 to O1, of 2.75 Å, at 1.52 eV. Those with no finished band include one from O2 to O1, of 3.22 Å, whose roughly relaxed middle lies at 3.89 eV.", "The easiest path, which crosses the crystal along a, takes 0.88 eV, by a calculation that rests partly on structures which only the potential relaxed.", "In the supercell the potential has 1.12 eV for the saddle that limits its own easiest path, and on the same structures, with no atom moved, a second potential, PET-OMat, has 1.17 eV."]}, "run_times": {"this_property": ["The learned potential PET-MAD, relaxations and nudged elastic bands for a vacancy's hops, then single points of the smaller cell in PET-OMat (79 atoms, at least 9 paths, minima and saddles relaxed again with 319 atoms): 6.5 min on 16 vCPUs (AMD EPYC).", "The learned potential PET-MAD, finite-difference Hessian to precondition DFT's steps, 5 runs (79 atoms): 87 s to 1.9 min each on 4 vCPUs (AMD EPYC), summing to 9.0 min.", "r²SCAN single point, 10 runs (79 atoms, 1 k-point, charged cell): 15 to 21 s each on 4 vCPUs (AMD EPYC), summing to 2.7 min.", "Together these used 2.5 vCPU-hours."]}}